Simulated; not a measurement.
{"formula": "Mg3Ga8Al3", "space_group": "Immm", "property": "optical response and colour of a metal", "method": {"name": "r²SCAN", "program": "dft", "known_error": "In our tests on 21 metals, its reflectance near 633 nm missed the measured one by 4 percentage points in the median, but by 19 to 28 in copper, TiN and AuAl₂, and in an earlier test by 38 in VN."}, "notes": ["The spectrum is that of independent particles, without local fields or spin–orbit coupling. The free electrons' damping isn't calculated, but taken as 0.1 eV. The transitions between bands are smeared by 0.1 eV, and their lifetimes, which would smooth peaks and dips, are left out.", "A reflectance is a flat surface's at normal incidence, and the colour is that of its mirror reflection in daylight. They and ε are means over polarisations. The film is free-standing and has that mean ε, and the sunlight is AM1.5G. The sphere is far smaller than the wavelength, and a value for a range is a mean over photon energy.", "The lowest plasmon is taken as the first energy at which ε₁ rises through zero with an ε₂ under 2, or under 5 if that zero is sharp. The strongest peak of energy loss can lie far higher. Over 8 eV ε₁ often grazes zero, so the plasmon can be many eV wide, and another zero could have counted. Its energy hasn't been tested against measurement."], "values": {"unscreened_plasma_energy_of_free_electrons_eV": 6.78, "least_unscreened_plasma_energy_over_polarisations_eV": 6.34, "polarisation_of_plasmon_and_onset": "along a", "lowest_plasmon_eV": 14.01, "interband_onset_eV": null, "reflectance_percent": {"450 nm": 78, "550 nm": 78, "633 nm": 78, "650 nm": 77}, "permittivity_at_633_nm": {"ε1": -29, "ε2": 39}, "interband_ε2": {"0.5 eV": 139, "0.75 eV": 86, "1 eV": 63, "1.25 eV": 49, "1.5 eV": 52, "2 eV": 37, "3 eV": 15, "5 eV": 2.6}, "plasmonic_quality_−ε1/ε2_at_633_nm": 0.74, "colour_CIELAB": {"L*": 91, "a*": 0, "b*": 0, "C*": 0}, "sunlight_absorbed_by_an_opaque_piece_percent": 21, "daylight_through_a_10_nm_film_percent": 9, "width_of_hyperbolic_range_eV": 0.0, "absorption_of_a_small_sphere_in_water_um2_per_um3": {"400 to 700 nm": 6.1, "700 to 1350 nm": 2.2}, "mean_interband_ε2_from_800_to_2500_nm": 72}, "structure": {"cell": {"a": 4.103, "b": 10.208, "c": 12.085}, "sites": [["Mg", "2a", 0, 0, 0], ["Mg", "4i", 0, 0, 0.2982], ["Ga", "8l", 0, 0.2942, 0.1471], ["Ga", "8l", 0, 0.3759, 0.3515], ["Al", "2d", 0.5, 0, 0.5], ["Al", "4h", 0, 0.1827, 0.5]], "relaxed_in": "r²SCAN", "starting_structure": "a calculated one from the Alexandria database"}, "ground_state": {"method": "r²SCAN", "program": "dft", "energy_above_hull_meV_per_atom": 68, "magnetic_order": "none"}, "notes_on_the_results": {"notes": ["The free electrons' plasma energy is 6.78 eV (7.2 along a, 6.8 along b and 6.3 along c). The plasmon is given for light polarised along a, where the crystal conducts best. With the transitions between bands, the lowest plasmon lies at 14.01 eV, where that polarisation's ε₁ rises through zero and ε₂, with the free electrons' part, is 0.07.", "For light polarised along a, the ε₂ of the transitions between bands is already over 1 at 0.3 eV, the lowest energy that is looked at, so no onset is given. A clear window, in which it stays under 1 just above the plasmon, is looked for only where the plasmon lies under 5 eV.", "At 633 nm, depending on the polarisation, it reflects 73% along a, 80% along b and 80% along c, a contrast of 7 points.", "The absorption of a small sphere of it in water has no strong, clear peak between 0.5 and 5 eV, but rises to 46 μm² per μm³ by 5 eV. The sphere's plasmon needs ε₁ near −3.5 and a small ε₂."]}, "run_times": {"this_property": ["r²SCAN single point with independent-particle optics (14 atoms, 288 k-points, 144-point k-mesh for the optics, 149 bands, k·p interpolation between the k-points): 2.5 min on 4 vCPUs (AMD EPYC)."]}}